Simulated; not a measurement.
{"formula": "MnSiO3", "space_group": "C2/c", "property": "the elastic constants, and the bulk, shear and Young's moduli", "method": {"name": "small strains, starting from the crystal as relaxed in vdW-DF2", "program": "VASP 6.6.1", "run_in": "vdW-DF2", "as_run": ["VASP strained the relaxed crystal, in vdW-DF2."], "by_quantity": ["bulk modulus: vdW-DF2, Hill's mean"], "in_general": "The cell is strained slightly along each independent direction, its atoms are relaxed, and the elastic constants are read from the stresses, in the ground state's own method and magnetic order. The moduli are Hill's means for a dense polycrystal at 0 K. They say how a perfect crystal gives at first, and nothing of when it yields or breaks. Our DFT code, VASP or ABINIT gives the forces and stresses, and our own scripts fit the constants to them. Outside our DFT code they also relax the atoms, and they correct VASP's stress for its cutoff."}, "notes": ["VASP strained the relaxed crystal, in vdW-DF2."], "caution": "Some of these results are doubtful; see the notes after them.", "structure": {"cell": {"a": 10.194, "b": 9.641, "c": 5.425, "beta": 110.59}, "sites": [["Mn", "4e", 0, 0.1172, 0.25], ["Mn", "4e", 0, 0.7588, 0.25], ["Si", "8f", 0.201, 0.4174, 0.2333], ["O", "8f", 0.1238, 0.2684, 0.1333], ["O", "8f", 0.1258, 0.088, 0.6525], ["O", "8f", 0.1497, 0.4779, 0.4718]], "relaxed_in": "vdW-DF2", "starting_structure": "a measured one from the Crystallography Open Database"}, "values": {"bulk_modulus_in_GPa": 68, "shear_modulus_in_GPa": 37, "Young's_modulus_in_GPa": 94}, "notes_on_the_results": {"notes": ["Elastic constants in GPa (atoms relaxed under strains of about 1%, x along a and y in the plane of a and b): C₁₁ = 93.6, C₁₂ = 34.1, C₁₃ = 53.0, C₂₂ = 89.6, C₂₃ = 78.7, C₃₃ = 234, C₄₄ = 50.9, C₅₅ = 36.4, C₆₆ = 30.2, C₁₅ = 21.2, C₂₅ = 16.2, C₃₅ = 16.6, C₄₆ = 7.5.", "A polycrystal, by Hill's mean: bulk modulus 68.1 GPa, shear modulus 36.8 GPa, Young's modulus 93.5 GPa, Poisson's ratio 0.27. The crystal is so anisotropic that the mean is only a rough guide, since Reuss's and Voigt's bounds put the bulk modulus between 53.1 and 83.2 GPa."]}, "run_times": {"this_calculation": ["The learned potential PET-OMat, finite-difference Hessian to precondition DFT's relaxation, 9 runs (40 atoms): 15 to 25 s each on 4 vCPUs (AMD EPYC), summing to 3.2 min.", "VASP, vdW-DF2 relaxation in a fixed cell for the elastic constants, 9 runs (40 atoms, 45 k-points, spin-polarised): from 15 min (2 steps) to 52 min (4 steps) on 32 vCPUs, summing to 5.1 h.", "Together these used 165 vCPU-hours."]}}